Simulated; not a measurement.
{"formula": "Pt2Ag13", "space_group": "P-1", "property": "relaxed structure and formation energy", "method": {"name": "r²SCAN", "program": "dft", "known_error": "On alloys and other crystals with few anions or none in our tests, it missed measured formation enthalpies by 0.05 eV per atom and volumes by 1.5% on average. Its competing phases and elements may have used any of our builds. Put on one zero, their energies agreed within 0.13 meV per atom in nine of ten, but about one magnetic run in fifty ended in another state."}, "notes": ["A learned potential took the relaxation's first steps, and DFT finished it. No distortion of lower symmetry was looked for, except any that an order of spins or orbitals brings, so the crystal may be unstable against one.", "The values with spin–orbit coupling rest on a further run, with no atom moved. All the others leave it out.", "The hull is built from a list of measured and predicted phases of these elements, in the same method. Most of those were relaxed by a learned potential and then loosely by DFT, which in a few left the potential's cell as it was.", "In our tests the cohesive energies of 22 transition metals missed by 0.4 eV per atom on average, and a compound carries its elements' errors in proportion.", "The states at the Fermi level are averaged over about 0.1 eV.", "A label such as Ag1 counts that element's sites, in the structure's order.", "The formation energy is relative to fcc Pt and fcc Ag.", "Our list of phases has no other structure of this formula, so none was compared."], "values": {"formation_energy_eV_per_atom": -0.018, "energy_above_hull_meV_per_atom": 10, "cohesive_energy_eV_per_atom": 3.26, "band_gap_eV": 0.0, "states_at_fermi_level_per_eV_per_atom": 0.25, "unenhanced_sommerfeld_coefficient_mJ_per_K2_per_mol_of_atoms": 0.59, "density_g_per_cm3": 11.73, "volume_Å3_per_atom": 16.92, "magnetic_order": "none", "formation_energy_with_spin_orbit_eV_per_atom": -0.009, "band_gap_with_spin_orbit_eV": 0.0, "states_at_fermi_level_with_spin_orbit_per_eV_per_atom": 0.26, "dimensions_of_bonding": 3, "is_polar": false, "nearest_neighbours_Å": {"Pt–Pt": 2.82, "Pt–Ag": 2.83, "Ag–Ag": 2.84}, "neighbours": {"Pt": "1 Pt at 2.82 Å and 11 Ag at 2.83 to 2.91 Å [cuboctahedron]", "Ag1, Ag4 and Ag7": "10 Ag at 2.84 to 2.91 Å and 2 Pt at 2.88 to 2.91 Å [cuboctahedron]", "Ag2": "2 Pt at 2.83 and 2.86 Å and 10 Ag at 2.85 to 2.92 Å [cuboctahedron]", "Ag3": "11 Ag at 2.85 to 2.92 Å and 1 Pt at 2.86 Å [cuboctahedron]", "Ag5": "12 Ag at 2.85 to 2.91 Å [cuboctahedron]", "Ag6": "3 Pt (1 at 2.86, 1 at 2.87 and 1 at 2.89 Å) and 9 Ag at 2.86 to 2.91 Å [cuboctahedron]"}, "lowest_mixture_of_other_formulas": [{"formula": "PtAg7", "space_group": "Fm-3m", "share_of_atoms": 0.96, "formation_energy_eV_per_atom": -0.026, "structure_is_from": "Alexandria"}, {"formula": "PtAg2", "space_group": "P-3m1", "share_of_atoms": 0.04, "formation_energy_eV_per_atom": -0.057, "structure_is_from": "Alexandria"}], "energy_above_that_mixture_meV_per_atom": 10}, "structure": {"cell": {"a": 4.988, "b": 7.044, "c": 7.626, "alpha": 72.39, "beta": 84.02, "gamma": 90.47}, "sites": [["Pt", "2i", 0.0653, 0.1294, 0.5999], ["Ag", "1a", 0, 0, 0], ["Ag", "2i", 0.1325, 0.2636, 0.2045], ["Ag", "2i", 0.199, 0.3952, 0.8], ["Ag", "2i", 0.2627, 0.5308, 0.4017], ["Ag", "2i", 0.333, 0.6637, 0.999], ["Ag", "2i", 0.3984, 0.8001, 0.5975], ["Ag", "2i", 0.4672, 0.9316, 0.2016]], "relaxed_in": "r²SCAN", "before_relaxation": {"source": "a calculated one from the Alexandria database", "space_group": "P-1", "cell": {"a": 5.049, "b": 7.152, "c": 7.687, "alpha": 71.96, "beta": 84.16, "gamma": 89.7}, "sites": [["Pt", "2i", 0.065, 0.1287, 0.6001], ["Ag", "1a", 0, 0, 0], ["Ag", "2i", 0.1322, 0.2636, 0.2048], ["Ag", "2i", 0.1989, 0.3943, 0.8004], ["Ag", "2i", 0.2622, 0.5309, 0.402], ["Ag", "2i", 0.3326, 0.6636, 0.999], ["Ag", "2i", 0.3983, 0.8, 0.5972], ["Ag", "2i", 0.4672, 0.9323, 0.2017]]}}, "notes_on_the_results": {"notes": ["The relaxed crystal is itself among the listed phases, one from Alexandria.", "No lower state came from starting with parallel or opposed spins."]}, "run_times": {"relaxation_and_ground_state": ["The learned potential PET-MAD, first guess at the structure, which DFT may not use (15 atoms): 19 s on 4 vCPUs (AMD EPYC).", "r²SCAN single point, 11 runs: from 12 s (15 atoms, 128 k-points, light settings) to 81 s (15 atoms, 360 k-points) on 16 vCPUs (Intel Xeon), summing to 7.7 min.", "r²SCAN relaxation, 2 runs (15 atoms): 25 s (160 k-points, 5 steps) and 58 s (360 k-points, 4 steps) on 16 vCPUs (Intel Xeon).", "r²SCAN single point with band energies (15 atoms, 192 k-points, bands at 490 k-points): 61 s on 16 vCPUs (Intel Xeon).", "r²SCAN single point with density of states (15 atoms, 72 k-points, 576-point k-mesh for the density of states): 42 s on 16 vCPUs (Intel Xeon).", "r²SCAN+SOC single point with density of states (15 atoms, 72 k-points, 576-point k-mesh for the density of states): 80 s on 16 vCPUs (AMD EPYC).", "Together these used 3.3 vCPU-hours."]}}